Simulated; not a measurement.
{"formula": "PtCu3", "space_group": "Pm-3m", "property": "an error bar on a formation energy", "method": {"name": "BEEF-vdW's ensemble, starting from the crystal as relaxed in r²SCAN", "program": "VASP 6.6.1", "settings": {"compare": "elements"}, "run_in": "BEEF-vdW", "as_run": ["Energies in BEEF-vdW, by VASP. Each spread is one standard deviation over its ensemble of functionals, with the structures and densities held.", "The crystal was relaxed again in BEEF-vdW, without spin, as its ground state had no moments, and its volume grew by 6.4%."], "by_quantity": ["formation energy: BEEF-vdW, with its ensemble's spread"], "in_general": "The crystal, its elements and competing phases are relaxed in BEEF-vdW, which has an ensemble of variants (Wellendorff et al., 2012). All variants are GGAs with the same dispersion, so their spread misses shared errors. Of our 124 nonmagnetic compounds, 65% had a measured enthalpy within one spread. BEEF-vdW's formation enthalpies averaged 0.18 eV per atom too shallow for insulators, 0.12 for carbides, nitrides and borides, and about right for intermetallics. VASP gives the energies, their parts, forces and stresses, and ASE makes the ensemble's members from the parts. Our own scripts step the structures to their minima, take differences between phases, and work out the members' spread and shares."}, "notes": ["Energies in BEEF-vdW, by VASP. Each spread is one standard deviation over its ensemble of functionals, with the structures and densities held.", "It wasn't set against any competing phase."], "structure": {"cell": {"a": 3.684}, "sites": [["Pt", "1a", 0, 0, 0], ["Cu", "3c", 0, 0.5, 0.5]], "relaxed_in": "r²SCAN", "starting_structure": "a calculated one from the Materials Project"}, "values": {"formation_energy_in_BEEF-vdW_in_eV_per_atom": -0.135, "spread_of_the_formation_energy_over_BEEF-vdW's_ensemble_in_eV_per_atom": 0.026}, "notes_on_the_results": {"notes": ["The crystal was relaxed again in BEEF-vdW, without spin, as its ground state had no moments, and its volume grew by 6.4%.", "Formation energy: −0.135 eV per atom, with a spread of 0.026, from fcc Pt (space group Fm-3m, ferromagnetic in BEEF-vdW, unlike the real metal) and fcc Cu (space group Fm-3m)."], "on_the_method": {"uncertainty_of_the_calculation": {"formation energy": "0.03 eV per atom"}}}, "run_times": {"this_calculation": ["VASP, BEEF-vdW single point (4 atoms, 5×5×5 k-mesh, light settings): 12 s on 16 vCPUs (Intel Xeon).", "The learned potential PET-OMat, finite-difference Hessian to precondition DFT's relaxation, 2 runs (4 atoms): 9 to 11 s each on 4 vCPUs.", "VASP, BEEF-vdW relaxation, 2 runs (4 atoms): 49 s (500 k-points, 4 steps) and 2.3 min (2,048 k-points, 3 steps) on 16 vCPUs (AMD EPYC).", "VASP, BEEF-vdW single point with its error ensemble, 3 runs: from 12 s (1 atom, 20×20×20 k-mesh) to 46 s (4 atoms, 2,048 k-points) on 16 vCPUs, summing to 86 s.", "Together these used 77 vCPU-minutes."]}}